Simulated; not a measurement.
{"formula": "PdTiF6", "space_group": "R-3", "property": "band gap and magnetic moments under pressure", "method": {"name": "r²SCAN, from cells of slightly less and more volume with the shape and atoms relaxed, at 0 K", "program": "dft", "known_error": "In our tests of r²SCAN on nine mostly stiff crystals without moments, the gap's dE/d ln V was on average 1.0 eV from the measured one and its dE/dP 7 meV per GPa, though a soft crystal's error per GPa can be many times that, and those tests say nothing of a magnet's slopes."}, "notes": ["The remaining notes are on the crystal's structure and ground state.", "r²SCAN can choose the wrong magnetic order, or give one to a crystal that really has none."], "caution": "Some of these results are doubtful; see the notes after them.", "values": {"gap_slope_with_pressure_meV_per_GPa": -20.6, "gap_slope_with_log_volume_eV": 0.38, "least_direct_gap_slope_with_log_volume_eV": 0.46, "log_moment_slope_with_log_volume": -0.01, "hydrostatic_bulk_modulus_GPa": 18.5}, "structure": {"cell": {"a": 5.152, "c": 14.113}, "sites": [["Pd", "3a", 0, 0, 0], ["Ti", "3b", 0, 0, 0.5], ["F", "18f", 0.0276, 0.3801, 0.2435]], "relaxed_in": "r²SCAN", "starting_structure": "a calculated one, made by putting other elements into a structure from the Materials Project or the Crystallography Open Database and relaxing it with the learned potential PET-OMat"}, "ground_state": {"method": "r²SCAN", "program": "dft", "energy_above_hull_meV_per_atom": 0, "band_gap_eV": 2.32, "magnetic_order": "antiferromagnetic"}, "notes_on_the_results": {"notes": ["With 2% less and more volume (steps of 0.02 in ln V), and the shape and atoms relaxed, in the same magnetic order, the pressure changes by +0.40 and −0.34 GPa, which is a bulk modulus of 18.5 GPa. Each 1% of volume changes a by 0.52% and c by −0.04%.", "The r²SCAN gap changes by −8 meV when squeezed and by +8 meV when stretched, so dE/d ln V is 0.38 eV and dE/dP is −20.6 meV per GPa.", "The least direct gap changes by −9 meV when squeezed and by +9 meV when stretched, so its dE/d ln V is 0.46 eV and its dE/dP is −24.9 meV per GPa.", "The integral of the spin density's size, which is 0.25 μB per atom, changes by +0.02% when squeezed and by −0.03% when stretched, so d ln m/d ln V is −0.01.", "A slope of under 1 eV in the volume is within the method's error, so even its sign is unsure.", "The remaining notes are on the crystal's structure and ground state.", "Without a U, the gap in r²SCAN of a compound with moments on an open d shell can be several times too narrow."]}, "run_times": {"this_property": ["r²SCAN relaxation in a fixed cell, 9 runs (16 atoms, 196 k-points, spin-polarised): from 25 s (2 steps) to 63 s (4 steps) on 16 vCPUs (AMD EPYC), summing to 7.4 min.", "r²SCAN single point with band energies, 3 runs (16 atoms, 196 k-points, bands at 90 k-points, spin-polarised): 23 to 32 s each on 16 vCPUs (AMD EPYC), summing to 83 s.", "Together these used 2.3 vCPU-hours."]}}